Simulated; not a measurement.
{"formula": "Mg2Ge", "space_group": "Fm-3m", "property": "relaxed structure and ground state", "method": {"name": "r²SCAN+rVV10", "program": "dft", "in_general": "The crystal is relaxed with density functional theory in a plane-wave PAW code, using r²SCAN+rVV10, with spin. That is r²SCAN, a meta-GGA functional, with the nonlocal rVV10 term for dispersion forces. DFT starts from a learned potential's guess (PET-MAD or PET-OMat) where that lies near the starting structure, and from the starting structure too where the guess goes far. A few collinear magnetic orders are tried wherever a moment survives, and the relaxation keeps the starting symmetry unless such an order lowers it. All this is at 0 K, for perfectly ordered crystals, without zero-point energy, spin–orbit coupling or a Hubbard U."}, "values": {"volume_Å3_per_atom": 21.36, "density_g_per_cm3": 3.14, "formation_energy_eV_per_atom": -0.349, "cohesive_energy_eV_per_atom": 2.91, "band_gap_eV": 0.4, "least_direct_gap_eV": 1.68, "magnetic_order": "none"}, "structure": {"cell": {"a": 6.352}, "sites": [["Mg", "8c", 0.25, 0.25, 0.25], ["Ge", "4a", 0, 0, 0]], "relaxed_in": "r²SCAN+rVV10", "starting_structure": "a measured one from the Crystallography Open Database", "before_relaxation": {"space_group": "Fm-3m", "cell": {"a": 6.378}, "sites": [["Mg", "8c", 0.25, 0.25, 0.25], ["Ge", "4a", 0, 0, 0]]}}, "measured": ["Measured at an unlisted temperature: a = 6.378 Å (Wyckoff, Crystal Structures, volume 1, 1963; COD 9009014). That cell is probably in the old kX units, and so may be 0.2% too short. The relaxed volume is 1.2% smaller."], "notes_on_the_results": {"notes": ["Relaxed Mg₂Ge: space group Fm-3m, 3 atoms in the primitive cell, 21.36 Å³ per atom, 3.14 g/cm³", "Neighbours: Mg has 4 Ge at 2.75 Å and 6 Mg at 3.18 Å. Ge has 8 Mg at 2.75 Å [cube].", "Formation energy: −0.349 eV per atom, from hcp Mg (space group P6_3/mmc) and Ge (space group Fd-3m).", "Magnetism: no moments survive from a start with parallel spins.", "Band gap (r²SCAN+rVV10): 0.40 eV, indirect, from Γ to X. The least direct gap is 1.68 eV, at Γ."]}, "run_times": {"this_calculation": ["The learned potential PET-MAD, first guess at the structure, which DFT may not use (3 atoms): 15 s on 4 vCPUs (AMD EPYC).", "r²SCAN+rVV10 single point, 2 runs (3 atoms): 2 s (9×9×9 k-mesh) and 4 s (5×5×5 k-mesh, spin-polarised) on 4 vCPUs (Intel Xeon).", "r²SCAN+rVV10 relaxation (3 atoms, 7×7×7 k-mesh, 4 steps): 6 s on 4 vCPUs (Intel Xeon).", "r²SCAN+rVV10 single point with band energies, 3 runs (3 atoms, 7×7×7 k-mesh): from 2 s (bands at 12 k-points) to 3 s (bands at 73 k-points) on 4 vCPUs (Intel Xeon), summing to 7 s.", "Together these used 2.3 vCPU-minutes."]}}